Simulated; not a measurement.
{"property": "capture of carriers at a defect's level", "host": "Hf₀.₅Zr₀.₅O₂ in hafnia's polar orthorhombic form, with Hf and Zr in alternate (001) planes", "formula": "HfZrO4", "space_group": "Pc", "defect": "C on a site of O next to C on a site of O", "symbol": "C_O–C_O", "level": "(+2/+1)", "lies_on": "site 3 of O's 4 kinds (2 Hf and 2 Zr at a mean 2.19 Å in the crystal) and site 4 of O's 4 kinds (2 Hf and 2 Zr at a mean 2.19 Å in the crystal)", "method": "Every value is calculated by DFT, and not measured, in our plane-wave PAW DFT code. Each is under its method's name: the screened hybrid HSE06; DD-r²SCAN, which is r²SCAN with a share of 1/ε∞ = 0.205 of unscreened exact exchange; the middle-range hybrid HISS; or plain r²SCAN, whose gap is too narrow. The cell has 144 sites, on r²SCAN's lattice, with one mean-value k-point and smooth cutoffs centred on 510 eV (HSE06 and HISS) and 540 eV (DD-r²SCAN and r²SCAN). Each charge's start came from a search of many sites, shapes and spins in r²SCAN and HSE06, on an earlier build. HSE06 relaxed those starts. To find two states that a downhill path joins, one charge's structure is then given the other charge and relaxed. Each method relaxed both states at those spins, and followed each along the line through the minima, with closed shells kept unpolarised. Lower electronic states were searched for at both minima's structures, and not at the other points. The points take a looser SCF tolerance than the default, which moved a test's energy by under 0.2 meV. Where the carrier leaves its orbital on the defect, the difference of the two curves is extended as a straight line. Levels have Kumagai and Oba's correction (Phys. Rev. B 89, 195205), and count from that method's own band edges. The ions beyond the cell are added, as a second vibration that a point charge displaces, to the relaxation energies, Huang–Rhys factors, light, barriers and cross-sections. Cross-sections follow Alkauskas, Yan and Van de Walle (Phys. Rev. B 90, 075202), on each method's anharmonic curves. All take HSE06's electron–phonon coupling with the bands within 26 meV of the edge, uncorrected for the cell's charge, and a point charge's Sommerfeld factor at HSE06's harmonic mean mass. That analysis is by our own code. There is no spin–orbit coupling, dispersion term, vibrational entropy or narrowing of the gap by vibrations.", "lab_check": {"result": "This kind missed most of the marks that were set before it was compared with measurements. Only its levels passed. The figures are HSE06's, mostly for Si, Ge and GaN, and no gate oxide or silicon nitride was checked.", "levels": "Passed in HSE06 and DD-r²SCAN, and missed in the other two. 55 of 57 were found, and missed by 0.13 eV on average (10% of the gap), and by up to 0.67. DD-r²SCAN's missed by 0.13, HISS's by 0.18 and r²SCAN's by 0.28. Differences within a host missed by 0.14 eV, which is 90% of their mean size, though those over 0.2 eV had the right sign in 93% of pairs. The only three in oxides (Ga₂O₃ and ZnO) were all about 0.4 eV too shallow (34 to 71% of their depth). HSE06's gaps of GaN and AlN are 8% too narrow, and the other hybrids' 5 to 16% too wide. Oxides' gaps may be further off.", "relaxation_energies": "Missed. 20 were too large by 0.17 eV on average (53% of the measured mean), as an offset and not a factor, and the other hybrids' were larger still. In GaN about 0.07 eV of that comes from how the measured ones are defined. Changes within a host were good to 28%, and those over 0.1 eV had the right sign in 96% of pairs. Ten phonon energies were 37% too low, largely as they leave out the ions beyond the cell.", "light": "Missed. All 16 energies were too low, by 0.45 eV on average (17%; DD-r²SCAN's missed by 12% and HISS's by 11%) and by up to 1.3 in ZnO, though changes over 0.2 eV within a host all had the right sign. Ten widths in GaN were within 11% on average, but their order was unreliable.", "cross_sections": "Missed badly. 30 of 44 got a value. The 16 that release under three times their relaxation energy were off by a median factor of 10, and by up to 10⁵. The other 14 were off by a median factor of about 6,000, and by up to 10¹⁰ or more, nearly all too low, as were all 7 at attractive centres.", "barriers": "Missed. The cross-sections' own had a value for only 11, which missed by 0.02 eV on average, or as much as their size. Of the 16 classical barriers on the curves, 8 were under 0.1 eV, and the rest were 0.12 to 2.3 eV. So a high barrier or a small cross-section here doesn't show that the real capture is slow."}, "known_error": "A random sample, of 69 levels of 25 defects, was repeated in HSE06 in a cell about twice as large, at one k-point. In gaps over 2 eV the levels moved by 0.3% of the gap on average, the relaxation energies by 1.5% of their mean and the barriers by 5% of theirs. In narrower gaps those were 1.3%, 7% and 27%, the last mostly in a few cases. Cross-sections typically moved under twofold, but at worst by over 10⁵ (in Ge). By the later, fuller set of those repeats, about one in nine distances between the minima, and one in seven Huang–Rhys factors, moved by 10% or more. Searching 26 crossings in all coordinates changed their barriers by about 20% of their mean, and lowered 5 by over 0.1 eV. In a small cell, VASP's HSE06 repeated 172 sums of the two relaxation energies to 0.3% of their mean in the wider gaps, and to 0.5% in the narrower. In one more it ended in another electronic state, and was 55% higher. A barrier that rests on an extended curve is rough. Searching 61 defects again, with three times the random moves, found a lower state at 7 of their 183 stable charges (4%).", "definitions": "Q is the mass-weighted distance along the straight line from the higher charge's minimum (x = 0) to the lower's (x = 1). A charge's relaxation energy is its energy at the other's structure above its own minimum. Its phonon energy is from the cell's curvature along Q about that minimum, and its Huang–Rhys factor counts the phonons in its relaxation. A barrier on the curves is the least classical energy at which the two states meet, with the carrier at its band's edge. Tunnelling or a crossing off the line can make a real activation energy far lower, and a repulsive centre's field adds to it. Marcus's is (released − λ)²/4λ, for the mean relaxation energy λ, where the two are within twofold. A capture is inverted if it releases more than the final charge's relaxation energy. Light's energies are vertical ones, between the level and that band's edge. They're given where they lie in the gap and both charges keep the carrier on the defect, and don't show that it glows. A width is at half height, for a Gaussian. It takes one vibration along the line for all those in the cell, and so is narrower than they would give wherever soft and stiff ones both take part. A cross-section is for direct capture by many phonons alone, into one final structure, and is the coefficient over √(3kT/m), with the density-of-states mass. It leaves out capture through excited or hydrogen-like states, other vibrations, Auger capture and light, so a real one can be far larger. The carrier is taken to be in its band, though many oxides trap holes by themselves. A host's atom between the sites, with an empty site beside it, has sometimes just swung aside by about 1 Å, with its bonds whole. A small v is a vacancy.", "notes_with_values_in_HSE06_unless_they_name_another_method": ["In this host HSE06 traps a hole with no defect, about 0.35 eV from its band's edge. So a defect binds one only by as much as its level is deeper than that.", "Some of these results are doubtful; see the notes after them."], "band_gap_eV": {"HSE06": 5.62, "DD-r²SCAN": 6.33, "HISS": 6.49, "r²SCAN": 4.47}, "level_above_valence_band_eV": {"HSE06": 3.31, "DD-r²SCAN": 3.67, "HISS": 3.95, "r²SCAN": 2.5}, "distance_between_the_minima_u½Å": {"HSE06": 2.25, "DD-r²SCAN": 2.25, "HISS": 2.28, "r²SCAN": 2.18}, "longest_move_of_an_atom_Å": {"HSE06": 0.11, "DD-r²SCAN": 0.11, "HISS": 0.12, "r²SCAN": 0.11}, "part_of_each_relaxation_energy_from_ions_beyond_the_cell_eV": 0.29, "states": [{"charge": 2, "net_spin_μB": 0, "structure_in_HSE06": "One C lies 0.86 Å from a 4-fold site of O, with 1 C at 1.25 Å, 2 Zr at 2.40 to 2.44 Å, 2 Hf at 2.52 to 2.99 Å and 6 O at 2.58 to 3.00 Å. One C lies 0.54 Å from a 4-fold site of O, with 1 C at 1.25 Å, 2 Zr at 2.34 to 2.39 Å, 2 Hf at 2.57 to 2.60 Å and 6 O at 2.66 to 2.91 Å. Those two atoms are 1.25 Å apart. Of the host's other atoms, these have drawn together: Zr–O from 3.23 to 2.27 Å.", "relaxation_energy_eV": {"HSE06": 1.09, "DD-r²SCAN": 1.13, "HISS": 1.2, "r²SCAN": 1.01}, "phonon_energy_meV": {"HSE06": 37, "DD-r²SCAN": 37, "HISS": 38, "r²SCAN": 36}, "Huang_Rhys_factor": {"HSE06": 26.0, "DD-r²SCAN": 26.0, "HISS": 27.0, "r²SCAN": 24.0}}, {"charge": 1, "net_spin_μB": 1, "structure_in_HSE06": "One C lies 0.81 Å from a 4-fold site of O, with 1 C at 1.30 Å, 2 Zr at 2.27 to 2.32 Å, 2 Hf at 2.52 to 2.89 Å and 5 O at 2.64 to 2.87 Å. One C lies 0.50 Å from a 4-fold site of O, with 1 C at 1.30 Å, 2 Zr at 2.24 to 2.28 Å, 2 Hf at 2.43 to 2.62 Å and 5 O at 2.71 to 2.89 Å. Those two atoms are 1.30 Å apart. Of the host's other atoms, these have drawn together: Zr–O from 3.23 to 2.43 Å.", "relaxation_energy_eV": {"HSE06": 1.06, "DD-r²SCAN": 1.1, "HISS": 1.15, "r²SCAN": 0.98}, "phonon_energy_meV": {"HSE06": 37, "DD-r²SCAN": 37, "HISS": 38, "r²SCAN": 36}, "Huang_Rhys_factor": {"HSE06": 25.0, "DD-r²SCAN": 25.0, "HISS": 26.0, "r²SCAN": 23.0}}], "electron_capture": {"reaction": "C_O–C_O(+2) + e⁻ → C_O–C_O(+1)", "centre": "attractive", "energy_released_eV": {"HSE06": 2.3, "DD-r²SCAN": 2.66, "HISS": 2.54, "r²SCAN": 1.97}, "barrier_rests_on_an_extended_curve_in": "HSE06 and r²SCAN", "Marcus's_barrier_eV": {"HSE06": 0.35, "DD-r²SCAN": 0.54, "HISS": 0.4, "r²SCAN": 0.24}, "emitted_light_eV": {"HSE06": 1.24, "DD-r²SCAN": 1.57, "HISS": 1.39, "r²SCAN": 0.99}, "its_width_at_0_K_eV": {"HSE06": 0.52, "DD-r²SCAN": 0.53, "HISS": 0.55, "r²SCAN": 0.5}, "absorbed_light_that_frees_the_carrier_eV": {"HSE06": 3.4, "DD-r²SCAN": 3.79, "HISS": 3.74, "r²SCAN": 2.97}, "doubts_on_the_cross_section": "An attractive centre often captures much faster through its hydrogen-like states.", "direct_multiphonon_cross_section_at_300_K_cm²": {"HSE06": 3.9e-19, "DD-r²SCAN": 4.6e-21, "HISS": 1.1e-19, "r²SCAN": 5.7e-18}, "its_range_among_the_hybrids_in_decades": 1.9, "in_HSE06": {"coupling_eV_per_u½Å": 0.0036, "coupling_taken_at": "C_O–C_O(+1)", "Sommerfeld_factor_at_300_K": 18.0, "coefficient_at_300_K_cm³_per_s": 3.4e-12, "cross_section_cm²": {"150 K": 1.7e-19, "450 K": 1.2e-18}, "its_activation_energy_near_300_K_eV": 0.06}}, "hole_capture": {"reaction": "C_O–C_O(+1) + h⁺ → C_O–C_O(+2)", "centre": "repulsive", "energy_released_eV": {"HSE06": 3.31, "DD-r²SCAN": 3.67, "HISS": 3.95, "r²SCAN": 2.5}, "Marcus's_barrier_eV": {"HSE06": 1.16, "DD-r²SCAN": 1.47, "HISS": 1.64, "r²SCAN": 0.57}, "emitted_light_eV": {"HSE06": 2.22, "DD-r²SCAN": 2.54, "HISS": 2.76, "r²SCAN": 1.49}, "its_width_at_0_K_eV": {"HSE06": 0.54, "DD-r²SCAN": 0.55, "HISS": 0.57, "r²SCAN": 0.52}, "absorbed_light_that_frees_the_carrier_eV": {"HSE06": 4.38, "DD-r²SCAN": 4.76, "HISS": 5.11, "r²SCAN": 3.48}, "doubts_on_the_cross_section": "In HSE06 the capture releases over three times its relaxation energy, where one vibration gives far too little, and other routes usually take over.", "direct_multiphonon_cross_section_at_300_K_cm²": {"HSE06": "under 1e-24", "DD-r²SCAN": "under 1e-24", "HISS": "under 1e-24", "r²SCAN": "under 1e-24"}, "in_HSE06": {"coupling_eV_per_u½Å": 0.0005, "coupling_taken_at": "C_O–C_O(+2)", "Sommerfeld_factor_at_300_K": 0.016}}, "agreement_between_methods": {"the_level_lies": {"in the gap's upper half": "HSE06, DD-r²SCAN, HISS and r²SCAN"}, "the_lower_barrier_on_the_curves_is": {"the electron's": "HSE06, DD-r²SCAN, HISS and r²SCAN"}, "the_electron's_capture_is": {"inverted": "HSE06, DD-r²SCAN, HISS and r²SCAN"}, "the_hole's_capture_is": {"inverted": "HSE06, DD-r²SCAN, HISS and r²SCAN"}, "range_of_λ_among_the_hybrids_as_percent_of_its_mean": 9}, "atoms_in_HSE06": {"orbital_that_takes_the_carrier": "By Löwdin's projections at x = 0.5 and one k-point, which can make like atoms differ, it has 21% on C2 (mostly p), 19% on C1 (mostly p), 18% on Zr1 (mostly d) and 16% on Zr2 (mostly d), and 2% on the half of the atoms that is furthest from the defect.", "bonds_and_near_distances_that_change_most_Å_from_+2_to_+1": ["Zr2–O7 2.269 → 2.429", "Hf2–C2 2.566 → 2.428", "Zr1–C1 2.395 → 2.270", "Zr2–C1 2.438 → 2.316", "Zr2–C2 2.388 → 2.283", "Hf4–C1 2.990 → 2.890"], "columns": "atom | place at x = 0, in Å from the defect's middle | move to x = 1, in Å | moments at x = 0 and 1, in μB | Bader charges likewise", "nearest_atoms": ["C1 | 0.12 0.08 -0.61 | -0.07 -0.07 -0.02 | 0.00 0.19 | -0.67 -0.83", "C2 | -0.12 -0.08 0.61 | -0.06 -0.07 0.03 | 0.00 0.22 | -0.73 -0.94", "Zr1 | -1.97 1.15 -0.11 | 0.09 -0.06 -0.02 | 0.00 0.18 | 2.65 2.57", "Zr2 | 1.41 -1.86 0.12 | -0.07 0.09 -0.01 | 0.00 0.15 | 2.67 2.60", "Hf1 | 1.36 0.90 -2.64 | -0.01 -0.02 0.03 | 0.00 0.02 | 2.76 2.75", "Hf2 | -1.35 -1.46 2.38 | 0.02 0.02 -0.04 | 0.00 0.02 | 2.78 2.76", "O1 | 1.89 1.93 -0.89 | -0.02 -0.02 0.02 | 0.00 0.00 | -1.35 -1.35", "Hf3 | 1.40 0.97 2.43 | -0.01 -0.02 -0.02 | 0.00 0.01 | 2.76 2.75", "O2 | 2.59 -0.51 -1.37 | 0.06 0.03 -0.01 | 0.00 0.02 | -1.39 -1.39", "O3 | 2.45 -0.43 1.21 | 0.01 0.00 -0.01 | 0.00 0.01 | -1.37 -1.38", "O4 | -0.61 -2.50 -0.89 | -0.05 -0.03 -0.01 | 0.00 0.01 | -1.37 -1.36", "O5 | -0.81 2.61 -0.88 | -0.02 0.07 0.03 | 0.00 0.02 | -1.36 -1.37", "O6 | 0.39 -2.50 1.76 | 0.01 -0.04 0.02 | 0.00 0.03 | -1.36 -1.36", "Hf4 | -1.34 -1.60 -2.61 | 0.00 0.01 0.01 | 0.00 0.01 | 2.77 2.76", "O7 | 2.88 -2.99 1.42 | 0.04 -0.03 0.05 | 0.00 0.00 | -1.40 -1.40"]}, "curves_in_HSE06": {"columns": "x | Q in u½Å | the cell's energy in eV above its own minimum, of C_O–C_O(+2) | of C_O–C_O(+1). Brackets mark a point that the curve leaves out, as one charge's electrons are changing their state there or before it, and a dash one that wasn't obtained.", "points": ["-1.77 | -3.99 | 2.608 | –", "-1.31 | -2.94 | 1.405 | (3.380)", "-0.86 | -1.93 | 0.602 | (2.491)", "-0.42 | -0.94 | 0.141 | 1.511", "0.00 | 0.00 | 0.000 | 0.774", "0.25 | 0.56 | 0.051 | 0.442", "0.50 | 1.13 | 0.202 | 0.199", "0.75 | 1.69 | 0.454 | 0.050", "1.00 | 2.25 | 0.808 | 0.000", "1.42 | 3.19 | 1.625 | 0.145", "1.85 | 4.16 | 2.754 | 0.607", "2.28 | 5.13 | 4.176 | 1.406", "2.73 | 6.14 | 5.915 | 2.605"]}, "host_crystal": {"primitive_cell_Å": ["0.0000 5.0511 0.0000", "-0.0077 0.0000 5.0781", "5.2654 0.0000 -0.0080"], "supercell_matrix": [[-2, 1, -1], [1, -2, -1], [-1, -2, 1]], "nearest_image_Å": 12.5, "means_over_directions_in_r²SCAN": {"optical_permittivity": 4.88, "static_permittivity": 23.6, "mean_longitudinal_optical_phonon_meV": 83}, "masses_of_one_band_and_valley_in_HSE06": {"electron": {"density_of_states": 1.8, "harmonic_mean": 1.8}, "hole": {"density_of_states": 2.5, "harmonic_mean": 1.7}}}, "notes_on_the_results": {"notes_with_values_in_HSE06_unless_they_name_another_method": ["This C_O–C_O(+2) lies 0.09 eV above the lowest that was found at that charge, which lies on site 2 of O's 4 kinds (2 Hf and 1 Zr at a mean 2.11 Å in the crystal) and site 2 of O's 4 kinds (2 Hf and 1 Zr at a mean 2.11 Å in the crystal). The level between the two charges' lowest states, which needs a change of site, is at 3.40 eV from the valence band's edge.", "C_O–C_O(+1) is never the lowest charge (a negative U), by at least 0.02 eV: +2 and 0 are equal at 3.38 eV from the valence band's edge, though their lowest states and its own aren't all on one kind of site."]}, "run_times": ["HSE06 relaxation and search for lower electronic states in our DFT code, 4 runs (144 atoms): 28 to 74 s each on one H100.", "HSE06 in our DFT code: both charges' relaxations, the points of both curves, and the searches for lower electronic states (144 atoms): 197 s on one H100.", "HSE06 relaxation of the perfect supercell, and band edges in the primitive cell, in our DFT code (144 atoms): 24 s on one H200.", "HSE06 electron–phonon couplings with the band edges in our DFT code (144 atoms): 148 s on one H100.", "DD-r²SCAN in our DFT code: both charges' relaxations, the points of both curves, and the searches for lower electronic states (144 atoms): 318 s on one H100.", "DD-r²SCAN relaxation of the perfect supercell, and band edges in the primitive cell, in our DFT code (144 atoms): 24 s on one H200.", "HISS in our DFT code: both charges' relaxations, the points of both curves, and the searches for lower electronic states (144 atoms): 284 s on one H100.", "HISS relaxation of the perfect supercell, and band edges in the primitive cell, in our DFT code (144 atoms): 34 s on one H200.", "r²SCAN in our DFT code: both charges' relaxations, the points of both curves, and the searches for lower electronic states (144 atoms): 927 s on 32 vCPUs (Intel Xeon 6975P-C).", "r²SCAN relaxation of the perfect supercell, and band edges in the primitive cell, in our DFT code (144 atoms): 17 s on 32 vCPUs (AMD EPYC)."]}